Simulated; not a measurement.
{"formula": "CsPbHgBr5", "space_group": "C2/c", "property": "relaxed structure and formation energy", "method": {"name": "r²SCAN+rVV10", "program": "dft"}, "notes": ["A learned potential took the relaxation's first steps, and DFT finished it. No distortion of lower symmetry was looked for, except any that an order of spins or orbitals brings, so the crystal may be unstable against one.", "The values with spin–orbit coupling rest on a further run, with no atom moved. All the others leave it out. In our tests on four compounds of Pb, formation energies lay 0.12 eV per atom below measured enthalpies on average without the coupling, and 0.03 below with it.", "The hull is built from a list of measured and predicted phases of these elements, in the same method. Most of those were relaxed by a learned potential and then loosely by DFT, which in a few left the potential's cell as it was.", "Without spin–orbit coupling, which lowers free atoms of Tl, Pb, Bi and Po, the cohesive energy is too high.", "A label such as Br1 counts that element's sites, in the structure's order.", "The formation energy is relative to bcc Cs, fcc Pb, solid Hg and solid Br₂.", "Our list of phases has no other structure of this formula, so none was compared.", "Without spin–orbit coupling, the gap in r²SCAN+rVV10 of a halide of Tl or Pb is typically about 10% too narrow.", "With spin–orbit coupling a gap in r²SCAN+rVV10 is usually too narrow, so it needn't be nearer the real one than the gap without."], "values": {"formation_energy_eV_per_atom": -1.084, "energy_above_hull_meV_per_atom": 62, "cohesive_energy_eV_per_atom": 2.59, "band_gap_eV": 2.2, "gap_is_direct": false, "least_direct_gap_eV": 2.27, "density_g_per_cm3": 5.02, "volume_Å3_per_atom": 38.87, "magnetic_order": "none", "formation_energy_with_spin_orbit_eV_per_atom": -1.048, "band_gap_with_spin_orbit_eV": 2.04, "least_direct_gap_with_spin_orbit_eV": 2.11, "dimensions_of_bonding": 3, "is_polar": false, "nearest_neighbours_Å": {"Hg–Br": 2.62, "Pb–Br": 2.91, "Cs–Br": 3.51}, "neighbours": {"Cs": "9 Br at 3.51 to 4.20 Å", "Pb": "6 Br (2 at 2.91, 2 at 3.06 and 2 at 3.07 Å) [PbBr₆ octahedron, angles 79 to 101°]", "Hg": "4 Br (2 at 2.62 and 2 at 2.68 Å) [HgBr₄ tetrahedron, angles 95 to 120°]", "Br1": "2 Pb at 2.91 Å (131° apart) and 1 Cs at 3.51 Å", "Br2": "1 Hg at 2.62 Å, 1 Pb at 3.06 Å (Hg–Br–Pb 118°) and 2 Cs at 3.53 and 3.96 Å", "Br3": "1 Hg at 2.68 Å, 1 Pb at 3.07 Å (Hg–Br–Pb 128°) and 2 Cs at 3.63 and 4.20 Å"}, "lowest_mixture_of_other_formulas": [{"formula": "CsHg2Br5", "space_group": "P2_1/m", "share_of_atoms": 0.5, "formation_energy_eV_per_atom": -0.947, "structure_is_from": "the Materials Project"}, {"formula": "CsPb2Br5", "space_group": "I4/mcm", "share_of_atoms": 0.5, "formation_energy_eV_per_atom": -1.345, "structure_is_from": "the Materials Project"}], "energy_above_that_mixture_meV_per_atom": 62}, "structure": {"cell": {"a": 9.662, "b": 13.132, "c": 10.587, "beta": 112.17}, "sites": [["Cs", "4e", 0, 0.359, 0.25], ["Pb", "4a", 0, 0, 0], ["Hg", "4e", 0, 0.6868, 0.25], ["Br", "4e", 0, 0.0918, 0.25], ["Br", "8f", 0.1199, 0.2129, 0.6025], ["Br", "8f", 0.1845, 0.4245, 0.9579]], "relaxed_in": "r²SCAN+rVV10", "before_relaxation": {"source": "a calculated one from the Alexandria database", "space_group": "C2/c", "cell": {"a": 10.03, "b": 13.541, "c": 10.984, "beta": 113.23}, "sites": [["Cs", "4e", 0, 0.3463, 0.25], ["Pb", "4a", 0, 0, 0], ["Hg", "4e", 0, 0.6859, 0.25], ["Br", "4e", 0, 0.0821, 0.25], ["Br", "8f", 0.1109, 0.21, 0.6049], ["Br", "8f", 0.184, 0.4326, 0.9412]]}}, "notes_on_the_results": {"notes": ["Through its 6 Br, Pb shares corners with 2 Pb (Pb–Br–Pb 131°) and 4 Hg. Through its 4 Br, Hg shares corners with 4 Pb. That count leaves out Cs.", "No moments survive from a start with parallel spins.", "The band gap is indirect, from the zone-boundary point k = (0, 1, 0) to Γ. The least direct gap lies at Γ. Here k is in the reciprocal axes of the conventional cell."], "on_the_method": {"known_error": "On compounds with a large volume per atom in our tests, it missed measured formation enthalpies by 0.06 eV per atom and volumes by 1.7% on average. Its competing phases and elements may have used any of our builds. Put on one zero, their energies agreed within 0.13 meV per atom in nine of ten, but about one magnetic run in fifty ended in another state."}}, "run_times": {"relaxation_and_ground_state": ["The learned potential PET-MAD, first guess at the structure, which DFT may not use (16 atoms): 9 s on 4 vCPUs (AMD EPYC).", "r²SCAN+rVV10 single point (16 atoms, 18 k-points, spin-polarised): 9 s on 16 vCPUs (Intel Xeon).", "r²SCAN+rVV10 single point (16 atoms, 12 k-points): 12 s on 4 vCPUs (Intel Xeon).", "r²SCAN+rVV10 relaxation, 2 runs (16 atoms): 11 s (63 k-points, 2 steps) and 19 s (18 k-points, 8 steps) on 16 vCPUs (Intel Xeon).", "r²SCAN+rVV10 single point with band energies, 3 runs (16 atoms, 18 k-points): from 7 s (bands at 20 k-points) to 13 s (bands at 59 k-points) on 16 vCPUs, summing to 29 s.", "r²SCAN+rVV10+SOC single point with band energies, 2 runs (16 atoms, 12 k-points): 22 s (bands at 10 k-points) and 32 s (with a search for the band edges over many further k-points) on 16 vCPUs (Intel Xeon).", "Together these used 34 vCPU-minutes."]}}